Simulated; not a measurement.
{"formula": "In2GaBr3", "space_group": "Immm", "property": "relaxed structure and formation energy", "method": {"name": "r²SCAN+rVV10", "program": "dft"}, "notes": ["A learned potential took the relaxation's first steps, and DFT finished it. No distortion of lower symmetry was looked for, except any that an order of spins or orbitals brings, so the crystal may be unstable against one.", "The hull is built from a list of measured and predicted phases of these elements, in the same method. Most of those were relaxed by a learned potential and then loosely by DFT, which in a few left the potential's cell as it was.", "A label such as Br1 counts that element's sites, in the structure's order.", "The formation energy is relative to fcc In, α-Ga and solid Br₂.", "Our list of phases has no other structure of this formula, so none was compared.", "The gap of a halide in r²SCAN+rVV10 is typically 25 to 35% too narrow, by our tests."], "values": {"formation_energy_eV_per_atom": -0.594, "energy_above_hull_meV_per_atom": 122, "cohesive_energy_eV_per_atom": 2.72, "band_gap_eV": 1.17, "gap_is_direct": false, "least_direct_gap_eV": 1.21, "density_g_per_cm3": 4.48, "volume_Å3_per_atom": 33.27, "magnetic_order": "none", "dimensions_of_bonding": 3, "is_polar": false, "nearest_neighbours_Å": {"Ga–Br": 3.09, "In–Br": 3.22}, "neighbours": {"In": "6 Br (2 at 3.22, 2 at 3.23 and 2 at 3.33 Å) [InBr₆ octahedron, angles 84 to 94°]", "Ga": "6 Br (4 at 3.09 and 2 at 3.22 Å) [GaBr₆ octahedron]", "Br1": "2 Ga at 3.22 Å and 4 In at 3.23 Å", "Br2": "2 Ga at 3.09 Å and 4 In (2 at 3.22 and 2 at 3.33 Å)"}, "lowest_mixture_of_other_formulas": [{"formula": "InBr", "space_group": "Cmcm", "share_of_atoms": 0.5, "formation_energy_eV_per_atom": -0.741, "structure_is_from": "the Materials Project"}, {"formula": "InGaBr3", "space_group": "P2_1/c", "share_of_atoms": 0.417, "formation_energy_eV_per_atom": -0.829, "structure_is_from": "OQMD"}, {"formula": "Ga", "share_of_atoms": 0.083}], "energy_above_that_mixture_meV_per_atom": 122}, "structure": {"cell": {"a": 4.458, "b": 6.435, "c": 13.919}, "sites": [["In", "4i", 0, 0, 0.3316], ["Ga", "2a", 0, 0, 0], ["Br", "2d", 0.5, 0, 0.5], ["Br", "4j", 0.5, 0, 0.1537]], "relaxed_in": "r²SCAN+rVV10", "before_relaxation": {"source": "a calculated one from the Alexandria database", "space_group": "Immm", "cell": {"a": 4.603, "b": 6.571, "c": 13.993}, "sites": [["In", "4i", 0, 0, 0.3322], ["Ga", "2a", 0, 0, 0], ["Br", "2d", 0.5, 0, 0.5], ["Br", "4j", 0.5, 0, 0.1551]]}}, "notes_on_the_results": {"notes": ["Through its 6 Br, In shares edges with 7 In and 5 Ga, and corners with 4 In (In–Br–In 173 to 180°) and 2 Ga. Through its 6 Br, Ga shares edges with 10 In and 2 Ga, and corners with 4 In and 2 Ga (Ga–Br–Ga 180°).", "No moments survive from a start with parallel spins.", "The band gap is indirect, from the zone-boundary point k = (0, 0.5, 0.5) to the zone-boundary point k = (0.5, 0.5, 0). The least direct gap lies at the zone-boundary point k = (0.5, 0.5, 0). Here k is in the reciprocal axes of the conventional cell."], "on_the_method": {"known_error": "On compounds with a large volume per atom in our tests, it missed measured formation enthalpies by 0.06 eV per atom and volumes by 1.7% on average. Its competing phases and elements may have used any of our builds. Put on one zero, their energies agreed within 0.13 meV per atom in nine of ten, but about one magnetic run in fifty ended in another state."}}, "run_times": {"relaxation_and_ground_state": ["The learned potential PET-MAD, first guess at the structure, which DFT may not use (6 atoms): 11 s on 4 vCPUs (AMD EPYC).", "r²SCAN+rVV10 single point (6 atoms, 48 k-points, spin-polarised): 11 s on 4 vCPUs (Intel Xeon).", "r²SCAN+rVV10 relaxation (6 atoms, 48 k-points, 7 steps): 18 s on 4 vCPUs (Intel Xeon).", "r²SCAN+rVV10 relaxation (6 atoms, 192 k-points, 4 steps): 4 s on 16 vCPUs (AMD EPYC).", "r²SCAN+rVV10 single point with band energies, 2 runs (6 atoms, 48 k-points): 9 s (bands at 35 k-points) and 10 s (bands at 78 k-points) on 4 vCPUs (Intel Xeon).", "Together these used 5.0 vCPU-minutes."]}}